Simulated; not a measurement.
{"formula": "CaGa2S4", "space_group": "Cccm", "property": "infrared spectrum", "method": {"name": "r²SCAN, from the harmonic vibrations at Γ and the Born charges", "program": "dft", "known_error": "In our tests of r²SCAN on 200 measured infrared and Raman lines of 41 crystals, half of the frequencies were within 1.6% and nine in ten within 7%, soft ones worst, but no intensity was compared with a measurement."}, "notes": ["By symmetry, the optical modes are 5Ag + 6B1g + 5B2g + 5B3g, seen in Raman spectra alone; 3B1u + 6B2u + 6B3u, seen in infrared spectra alone; and 3Au, seen in neither.", "Only a few kinds of bond are examined in naming a mode's motion, so it may also stretch others.", "The lines are at their harmonic, transverse frequencies. Stability away from Γ wasn't calculated. Intensities are areas, averaged over directions and for a mole of the formula as it's written. A relative one has the largest as 100, and is null where symmetry forbids the line. Brackets give the direction of the field that is absorbed. Only the main shares of the kinetic energy are given.", "The remaining notes are on the crystal's structure and ground state.", "A real form can lie above another if it is made at high pressure or temperature. DFT can also misrank two forms, as r²SCAN puts rutile above anatase, and hcp Co above bcc.", "The gap in r²SCAN is typically 20 to 30% too narrow, by our tests."], "caution": "The crystal's structure or ground state is in some doubt; see the notes after the results.", "values": {"infrared_active_lines": 15, "strongest_line_cm-1": 283, "its_intensity_km_per_mol": 745, "total_intensity_km_per_mol": 2549, "highest_polar_longitudinal_frequency_cm-1": 391, "lines": [{"frequency_cm-1": 58, "symmetry": "B3u (∥ a)", "relative_intensity": 1, "raman_active": false, "kinetic_energy": "Ga 54%, S 44%"}, {"frequency_cm-1": 70, "symmetry": "B2u (∥ b)", "relative_intensity": 0, "raman_active": false, "kinetic_energy": "Ga 59%, S 41%"}, {"frequency_cm-1": 88, "symmetry": "B3g", "relative_intensity": null, "raman_active": true, "kinetic_energy": "Ca 89%"}, {"frequency_cm-1": 93, "symmetry": "B2g", "relative_intensity": null, "raman_active": true, "kinetic_energy": "Ca 37%, S 34%, Ga 30%"}, {"frequency_cm-1": 97, "symmetry": "Au", "relative_intensity": null, "raman_active": false, "kinetic_energy": "Ga 68%, S 32%"}, {"frequency_cm-1": 101, "symmetry": "B3g", "relative_intensity": null, "raman_active": true, "kinetic_energy": "Ga 65%, S 30%"}, {"frequency_cm-1": 111, "symmetry": "B3u (∥ a)", "relative_intensity": 7, "raman_active": false, "kinetic_energy": "Ca 80%"}, {"frequency_cm-1": 116, "symmetry": "B1g", "relative_intensity": null, "raman_active": true, "kinetic_energy": "Ga 85%, S 15%"}, {"frequency_cm-1": 120, "symmetry": "Ag", "relative_intensity": null, "raman_active": true, "kinetic_energy": "Ga 85%"}, {"frequency_cm-1": 124, "symmetry": "B2g", "relative_intensity": null, "raman_active": true, "kinetic_energy": "Ga 47%, Ca 40%"}, {"frequency_cm-1": 133, "symmetry": "B2u (∥ b)", "relative_intensity": 22, "raman_active": false, "kinetic_energy": "Ca 82%"}, {"frequency_cm-1": 142, "symmetry": "B1u (∥ c)", "relative_intensity": 11, "raman_active": false, "kinetic_energy": "Ca 70%, Ga 17%"}, {"frequency_cm-1": 147, "symmetry": "B2g", "relative_intensity": null, "raman_active": true, "kinetic_energy": "S 82%"}, {"frequency_cm-1": 160, "symmetry": "B3g", "relative_intensity": null, "raman_active": true, "kinetic_energy": "S 89%"}, {"frequency_cm-1": 173, "symmetry": "B3g", "relative_intensity": null, "raman_active": true, "kinetic_energy": "S 98%"}, {"frequency_cm-1": 187, "symmetry": "B1g", "relative_intensity": null, "raman_active": true, "kinetic_energy": "Ca 93%"}, {"frequency_cm-1": 193, "symmetry": "B2g", "relative_intensity": null, "raman_active": true, "kinetic_energy": "S 89%"}, {"frequency_cm-1": 196, "symmetry": "B3u (∥ a)", "relative_intensity": 5, "raman_active": false, "kinetic_energy": "S 80%, Ga 16%"}, {"frequency_cm-1": 197, "symmetry": "B2u (∥ b)", "relative_intensity": 31, "raman_active": false, "kinetic_energy": "S 81%"}, {"frequency_cm-1": 204, "symmetry": "Au", "relative_intensity": null, "raman_active": false, "kinetic_energy": "S 99%"}, {"frequency_cm-1": 214, "symmetry": "B1u (∥ c)", "relative_intensity": 42, "raman_active": false, "kinetic_energy": "S 75%, Ca 17%"}, {"frequency_cm-1": 217, "symmetry": "Ag", "relative_intensity": null, "raman_active": true, "kinetic_energy": "Ga 74%, S 26%"}, {"frequency_cm-1": 224, "symmetry": "B1g", "relative_intensity": null, "raman_active": true, "kinetic_energy": "Ga 65%, S 31%"}, {"frequency_cm-1": 283, "symmetry": "B3u (∥ a)", "relative_intensity": 100, "raman_active": false, "kinetic_energy": "S 60%, Ga 39%", "motion": "stretches Ga–S"}, {"frequency_cm-1": 286, "symmetry": "B2u (∥ b)", "relative_intensity": 5, "raman_active": false, "kinetic_energy": "S 69%, Ga 31%", "motion": "stretches Ga–S"}, {"frequency_cm-1": 291, "symmetry": "B3g", "relative_intensity": null, "raman_active": true, "kinetic_energy": "S 77%, Ga 23%", "motion": "stretches Ga–S"}, {"frequency_cm-1": 296, "symmetry": "B3u (∥ a)", "relative_intensity": 1, "raman_active": false, "kinetic_energy": "S 99%", "motion": "stretches Ga–S"}, {"frequency_cm-1": 303, "symmetry": "Ag", "relative_intensity": null, "raman_active": true, "kinetic_energy": "S 86%", "motion": "stretches Ga–S"}, {"frequency_cm-1": 304, "symmetry": "B1g", "relative_intensity": null, "raman_active": true, "kinetic_energy": "S 84%, Ga 15%", "motion": "stretches Ga–S"}, {"frequency_cm-1": 311, "symmetry": "B2g", "relative_intensity": null, "raman_active": true, "kinetic_energy": "S 83%, Ga 17%", "motion": "stretches Ga–S"}, {"frequency_cm-1": 311, "symmetry": "B2u (∥ b)", "relative_intensity": 4, "raman_active": false, "kinetic_energy": "S 95%", "motion": "stretches Ga–S"}, {"frequency_cm-1": 344, "symmetry": "B1u (∥ c)", "relative_intensity": 45, "raman_active": false, "kinetic_energy": "S 70%, Ga 30%", "motion": "stretches Ga–S"}, {"frequency_cm-1": 347, "symmetry": "B3u (∥ a)", "relative_intensity": 31, "raman_active": false, "kinetic_energy": "S 66%, Ga 34%", "motion": "stretches Ga–S"}, {"frequency_cm-1": 348, "symmetry": "B2u (∥ b)", "relative_intensity": 38, "raman_active": false, "kinetic_energy": "S 65%, Ga 35%", "motion": "stretches Ga–S"}, {"frequency_cm-1": 360, "symmetry": "Ag", "relative_intensity": null, "raman_active": true, "kinetic_energy": "S 99%", "motion": "stretches Ga–S"}, {"frequency_cm-1": 362, "symmetry": "B1g", "relative_intensity": null, "raman_active": true, "kinetic_energy": "S 98%", "motion": "stretches Ga–S"}, {"frequency_cm-1": 382, "symmetry": "Au", "relative_intensity": null, "raman_active": false, "kinetic_energy": "S 69%, Ga 31%", "motion": "stretches Ga–S"}, {"frequency_cm-1": 407, "symmetry": "B1g", "relative_intensity": null, "raman_active": true, "kinetic_energy": "S 71%, Ga 29%", "motion": "stretches Ga–S"}, {"frequency_cm-1": 414, "symmetry": "Ag", "relative_intensity": null, "raman_active": true, "kinetic_energy": "S 75%, Ga 25%", "motion": "stretches Ga–S"}]}, "structure": {"cell": {"a": 6.01, "b": 10.151, "c": 10.178}, "sites": [["Ca", "4a", 0, 0, 0.25], ["Ga", "8l", 0.0015, 0.2661, 0], ["S", "8k", 0.25, 0.25, 0.1697], ["S", "8l", 0.227, 0.9187, 0]], "relaxed_in": "r²SCAN", "starting_structure": "a calculated one from the Materials Project"}, "ground_state": {"method": "r²SCAN", "program": "dft", "energy_above_hull_meV_per_atom": 18, "magnetic_order": "none"}, "notes_on_the_results": {"notes": ["The Born charges, as means over directions and each element's atoms, are 2.60 for Ca, 2.60 for Ga and −1.95 for S. A line's dipole needn't follow from the mean Born charges, since their principal values run from 2.01 to 2.93 for Ca, from 2.10 to 3.54 for Ga and from −2.37 to −1.42 for S.", "The remaining notes are on the crystal's structure and ground state.", "The crystal lies 18 meV per atom above another structure of this formula, one from the Materials Project in space group Fddd."]}, "run_times": {"this_property": ["r²SCAN DFPT Γ-point phonons, permittivity and Born charges with their ground state (14 atoms, 32 k-points, further k-points of its own for the field's response): 56 s on 4 vCPUs (Intel Xeon 6975P-C)."]}}